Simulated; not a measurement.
{"series": "The ions of AuIₙ, in the gas", "what_changes": "the number of I ligands, n", "about": "These values are gathered from the members' own records, and the series may have further members that aren't given here. A pair of members is compared in the methods that have both. The methods disagree on it if two put it in opposite orders, each by more than any stated margin, and it's otherwise too close to tell if one is within that margin. Signs are counted likewise. A percentage is null where the mean size is within the margin. Agreement between methods doesn't show that they're right.", "quantities": [{"quantity": "the vertical ionisation energy, in eV", "methods_and_checks": ["Single points in PySCF, in a triple-zeta basis with diffuse functions (quadruple zeta for CCSD(T)), on ωB97X-D3(BJ) structures, with a shared spin–orbit shift and, unless the value is vertical, zero-point energy. A member may never have been made. The check that follows covers only the members that are marked as within it. On 24 measured vertical ionisation energies of transition metals' compounds (d⁰ and d¹⁰ halides and oxides, metallocenes and two carbonyls), ωB97M-V is off by a mean of 0.22 eV (2.3%), which passes the limit of 5% that was set beforehand, as do its trends."], "members": [{"member": "AuI", "note": "The spin–orbit shift, which is only rough for a transition metal's ions, is 0.35 eV for this value.", "ωB97M-V": 8.92, "PBE0-D3(BJ)": 9.01, "r²SCAN-D4": 9.04, "B2GP-PLYP-D3(BJ)": 9.03, "CCSD(T)": 9.04}, {"member": "AuI2", "ωB97M-V": 8.67, "PBE0-D3(BJ)": 8.89, "r²SCAN-D4": 8.75, "B2GP-PLYP-D3(BJ)": 8.89, "CCSD(T)": 8.8}], "agreement": {"margin": 0.05, "all methods": {"on_each_member's_sign": {"agree": 2, "disagree": 0}, "on_each_pair's_order": {"agree": 1, "disagree": 0}}, "PBE0-D3(BJ) against ωB97M-V": {"on_each_member's_sign": {"agree": 2, "disagree": 0}, "on_each_pair's_order": {"agree": 1, "disagree": 0}, "mean_difference": 0.155, "mean_absolute_difference_as_percent_of_the_mean_size": 1.8, "mean_absolute_difference_in_changes_between_members_as_percent_of_their_mean_size": 52.0}, "r²SCAN-D4 against ωB97M-V": {"on_each_member's_sign": {"agree": 2, "disagree": 0}, "on_each_pair's_order": {"agree": 1, "disagree": 0}, "mean_difference": 0.1, "mean_absolute_difference_as_percent_of_the_mean_size": 1.1, "mean_absolute_difference_in_changes_between_members_as_percent_of_their_mean_size": 16.0}, "B2GP-PLYP-D3(BJ) against ωB97M-V": {"on_each_member's_sign": {"agree": 2, "disagree": 0}, "on_each_pair's_order": {"agree": 1, "disagree": 0}, "mean_difference": 0.165, "mean_absolute_difference_as_percent_of_the_mean_size": 1.9, "mean_absolute_difference_in_changes_between_members_as_percent_of_their_mean_size": 44.0}, "CCSD(T) against ωB97M-V": {"on_each_member's_sign": {"agree": 2, "disagree": 0}, "on_each_pair's_order": {"agree": 1, "disagree": 0}, "mean_difference": 0.125, "mean_absolute_difference_as_percent_of_the_mean_size": 1.4, "mean_absolute_difference_in_changes_between_members_as_percent_of_their_mean_size": 4.0}}}, {"quantity": "the adiabatic ionisation energy, in eV", "methods_and_checks": ["Single points in PySCF, in a triple-zeta basis with diffuse functions (quadruple zeta for CCSD(T)), on ωB97X-D3(BJ) structures, with a shared spin–orbit shift and, unless the value is vertical, zero-point energy. A member may never have been made. Each ion has the lowest form that any start reached. Other isomers weren't searched for, and may lie lower. The check that follows covers only the members that are marked as within it. On 23 measured adiabatic ionisation energies of transition metals' compounds (small oxides, carbonyls, Cp compounds and three monofluorides), ωB97M-V is off by a mean of 0.22 eV (2.9%), which passes the limit of 5% that was set beforehand, as do its trends."], "members": [{"member": "AuI", "note": "The spin–orbit shift, which is only rough for a transition metal's ions, is 0.35 eV for this value.", "ωB97M-V": 8.92, "PBE0-D3(BJ)": 9.01, "r²SCAN-D4": 9.04, "B2GP-PLYP-D3(BJ)": 9.03, "CCSD(T)": 9.04}, {"member": "AuI2", "note": "The singlet of AuI2⁺ lies too close to its triplet to be sure of its spin.", "ωB97M-V": 8.61, "PBE0-D3(BJ)": 8.87, "r²SCAN-D4": 8.75, "B2GP-PLYP-D3(BJ)": 8.84, "CCSD(T)": 8.76}], "agreement": {"margin": 0.05, "all methods": {"on_each_member's_sign": {"agree": 2, "disagree": 0}, "on_each_pair's_order": {"agree": 1, "disagree": 0}}, "PBE0-D3(BJ) against ωB97M-V": {"on_each_member's_sign": {"agree": 2, "disagree": 0}, "on_each_pair's_order": {"agree": 1, "disagree": 0}, "mean_difference": 0.175, "mean_absolute_difference_as_percent_of_the_mean_size": 2.0, "mean_absolute_difference_in_changes_between_members_as_percent_of_their_mean_size": 54.8}, "r²SCAN-D4 against ωB97M-V": {"on_each_member's_sign": {"agree": 2, "disagree": 0}, "on_each_pair's_order": {"agree": 1, "disagree": 0}, "mean_difference": 0.13, "mean_absolute_difference_as_percent_of_the_mean_size": 1.5, "mean_absolute_difference_in_changes_between_members_as_percent_of_their_mean_size": 6.5}, "B2GP-PLYP-D3(BJ) against ωB97M-V": {"on_each_member's_sign": {"agree": 2, "disagree": 0}, "on_each_pair's_order": {"agree": 1, "disagree": 0}, "mean_difference": 0.17, "mean_absolute_difference_as_percent_of_the_mean_size": 1.9, "mean_absolute_difference_in_changes_between_members_as_percent_of_their_mean_size": 38.7}, "CCSD(T) against ωB97M-V": {"on_each_member's_sign": {"agree": 2, "disagree": 0}, "on_each_pair's_order": {"agree": 1, "disagree": 0}, "mean_difference": 0.135, "mean_absolute_difference_as_percent_of_the_mean_size": 1.5, "mean_absolute_difference_in_changes_between_members_as_percent_of_their_mean_size": 9.7}}}, {"quantity": "the adiabatic electron affinity, in eV", "methods_and_checks": ["Single points in PySCF, in a triple-zeta basis with diffuse functions (quadruple zeta for CCSD(T)), on ωB97X-D3(BJ) structures, with a shared spin–orbit shift and, unless the value is vertical, zero-point energy. A member may never have been made. Each ion has the lowest form that any start reached. Other isomers weren't searched for, and may lie lower. The check that follows covers only the members that are marked as within it. On 36 measured adiabatic electron affinities of transition metals' compounds (mostly oxides and carbonyls, with only two halides), ωB97M-V is off by a mean of 0.20 eV (9.8%), which passes the limit of 12% that was set beforehand, as do its trends."], "members": [{"member": "AuI", "ωB97M-V": 2.0, "PBE0-D3(BJ)": 2.08, "r²SCAN-D4": 2.22, "B2GP-PLYP-D3(BJ)": 2.06, "CCSD(T)": 2.08}, {"member": "AuI2", "note": "The spin–orbit shift, which is only rough for a transition metal's ions, is 0.38 eV for this value.", "ωB97M-V": 4.25, "PBE0-D3(BJ)": 3.88, "r²SCAN-D4": 3.7, "B2GP-PLYP-D3(BJ)": 4.0, "CCSD(T)": 4.14}], "agreement": {"margin": 0.05, "all methods": {"on_each_member's_sign": {"agree": 2, "disagree": 0}, "on_each_pair's_order": {"agree": 1, "disagree": 0}}, "PBE0-D3(BJ) against ωB97M-V": {"on_each_member's_sign": {"agree": 2, "disagree": 0}, "on_each_pair's_order": {"agree": 1, "disagree": 0}, "mean_difference": -0.145, "mean_absolute_difference_as_percent_of_the_mean_size": 7.2, "mean_absolute_difference_in_changes_between_members_as_percent_of_their_mean_size": 20.0}, "r²SCAN-D4 against ωB97M-V": {"on_each_member's_sign": {"agree": 2, "disagree": 0}, "on_each_pair's_order": {"agree": 1, "disagree": 0}, "mean_difference": -0.165, "mean_absolute_difference_as_percent_of_the_mean_size": 12.3, "mean_absolute_difference_in_changes_between_members_as_percent_of_their_mean_size": 34.2}, "B2GP-PLYP-D3(BJ) against ωB97M-V": {"on_each_member's_sign": {"agree": 2, "disagree": 0}, "on_each_pair's_order": {"agree": 1, "disagree": 0}, "mean_difference": -0.095, "mean_absolute_difference_as_percent_of_the_mean_size": 5.0, "mean_absolute_difference_in_changes_between_members_as_percent_of_their_mean_size": 13.8}, "CCSD(T) against ωB97M-V": {"on_each_member's_sign": {"agree": 2, "disagree": 0}, "on_each_pair's_order": {"agree": 1, "disagree": 0}, "mean_difference": -0.015, "mean_absolute_difference_as_percent_of_the_mean_size": 3.0, "mean_absolute_difference_in_changes_between_members_as_percent_of_their_mean_size": 8.4}}}, {"quantity": "the peak of the total cross section for ionisation by electrons, in Å²", "methods_and_checks": ["The binary-encounter-Bethe (BEB) model, on PySCF's Hartree–Fock orbitals with its threshold moved to DFT's ionisation energy, or on G₀W₀'s levels from ωB97X-D3(BJ). Both have core potentials beyond Ne. On 1 measured peak cross section of a transition metal's compound, BEB on Hartree–Fock's levels is off by 0.30 Å² (2.0%), but that is too few to judge."], "members": [{"member": "AuI", "BEB on Hartree–Fock's levels": 11.6, "BEB on G₀W₀'s levels": 12.3}, {"member": "AuI2", "BEB on Hartree–Fock's levels": 15.2, "BEB on G₀W₀'s levels": 17.3}], "agreement": {"BEB on G₀W₀'s levels against BEB on Hartree–Fock's levels": {"on_each_member's_sign": {"agree": 2, "disagree": 0}, "on_each_pair's_order": {"agree": 1, "disagree": 0}, "mean_difference": 1.4, "mean_absolute_difference_as_percent_of_the_mean_size": 10.4, "mean_absolute_difference_in_changes_between_members_as_percent_of_their_mean_size": 38.9}}}, {"quantity": "the mean static electronic polarisability, in Å³", "methods_and_checks": ["ωB97M-V without its VV10 term, in PySCF, with all electrons in x2c-TZVPPall and diffuse functions. The polarisability is the electronic part alone, from the dipole in small static fields. The check that follows covers only the members that are marked as within it. On 16 measured polarisabilities (of hydrides, halides, three metallocenes and OsO4), ωB97M-V is off by a mean of 0.31 Å³ (3.6%), which passes the limit of 6% that was set beforehand, as do its trends."], "members": [{"member": "AuI", "ωB97M-V": 10.1}, {"member": "AuI2", "ωB97M-V": 50.6}]}]}